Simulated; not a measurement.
{"formula": "Rb2RaBr4", "space_group": "I-42d", "property": "spin–orbit splittings at the band edges", "method": {"name": "r²SCAN with spin–orbit coupling", "program": "dft", "known_error": "In our tests on 11 semiconductors with no atom heavier than tellurium, r²SCAN's split-off energies were typically 5% under the measured ones (in Carrier and Wei, arXiv:cond-mat/0403409), while its gaps are usually too narrow, and its spin splittings have had only one test against measurement (Sakano et al., arXiv:1205.3005)."}, "notes": ["The bands, and so the gap, were made self-consistent with spin–orbit coupling, with no atom moved.", "The remaining notes are on the crystal's structure and ground state.", "Nearly all the compounds of Ra from which the hull is built are copies of like elements' compounds, so a missing competing phase is likelier than usual.", "The gap of a halide in r²SCAN+rVV10 is typically 25 to 35% too narrow, by our tests.", "With spin–orbit coupling a gap in r²SCAN+rVV10 is usually too narrow, so it needn't be nearer the real one than the gap without."], "structure": {"cell": {"a": 10.029, "c": 10.081}, "sites": [["Rb", "8d", 0.3833, 0.25, 0.125], ["Ra", "4a", 0, 0, 0], ["Br", "16e", 0.0725, 0.1766, 0.2938]], "relaxed_in": "r²SCAN+rVV10", "starting_structure": "a guess, made by putting other elements into another crystal's structure, with its cell estimated from like compounds, by learned potentials and a fit to DFT's volumes"}, "values": {"r²SCAN_gap_without_the_coupling_eV": 4.91, "r²SCAN_gap_with_the_coupling_eV": 4.8, "valence_top_at": "Γ", "conduction_bottom_at": "Γ", "valence_spin_splitting_meV": 0, "valence_spin_splitting_coefficient_α_eV_Å": "under 0.05", "conduction_spin_splitting_meV": 0, "conduction_spin_splitting_coefficient_α_eV_Å": "under 0.05"}, "ground_state": {"method": "r²SCAN+rVV10", "program": "dft", "energy_above_hull_meV_per_atom": 0, "magnetic_order": "none"}, "notes_on_the_results": {"notes": ["Without the coupling, neither edge is a threefold level that lies clear of the other bands, so no split-off energy is given.", "Spins at the valence edge: the band's two branches lie within 1 meV of each other. Near Γ they have no splitting that is linear in k, or one with a coefficient under 0.05 eV Å. The fit gives about 0.013, which is too small to be resolved here.", "Spins at the conduction edge: the band's two branches lie within 1 meV of each other. Near Γ they have no splitting that is linear in k, or one with a coefficient under 0.05 eV Å."]}, "run_times": {"this_property": ["r²SCAN single point, 2 runs (14 atoms): 23 s (3×3×3 k-mesh) and 24 s (72 k-points) on 4 vCPUs (Intel Xeon).", "r²SCAN single point with band energies, 2 runs (14 atoms, 3×3×3 k-mesh): 18 s (bands at 6 k-points) and 38 s (bands at 25 k-points) on 4 vCPUs (Intel Xeon).", "r²SCAN+SOC single point with band energies (14 atoms, 3×3×3 k-mesh, with a search for the band edges over many further k-points): 5.8 min on 16 vCPUs (Intel Xeon).", "Together these used 1.7 vCPU-hours."]}}